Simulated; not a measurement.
{"formula": "Ba2Eu2BiSbO", "space_group": "I4mm", "property": "electric field gradients and quadrupole couplings", "method": {"name": "r²SCAN+rVV10", "program": "dft", "known_error": "In our tests on 74 crystals, none a known magnet or with a U, 83 quadrupole couplings lay typically 10% from the measured ones, but small ones can be far off, and in four salts with nearly degenerate d orbitals Fe's Mössbauer splittings were mostly 1.6 to 3 times too large."}, "notes": ["The gradients are for atoms at rest. Vzz is the tensor's principal value of largest size. A coupling is the size of eQVzz/h, for the isotope's tabulated quadrupole moment Q (Stone, IAEA, INDC(NDS)-0833, 2021, and for Bi arXiv:2503.19488). A site's number counts its element's sites in the structure's order. The gradients are calculated with harder PAW data than usual, which can change the gradients at elements other than Bi by about a tenth.", "Spin–orbit coupling is left out, which can move the gradients at and beside Eu, Bi and Sb. In our tests it moved some heavy elements' by next to nothing, and Bi's in Bi₂Se₃ by over half.", "We haven't compared a gradient at Eu with measurement, so the known error doesn't cover it.", "The gradients are those of the magnetic state, whose order, uneven filling of the orbitals or slight distortion can give a site a gradient or an asymmetry that the structure's symmetry forbids. Where it makes a site's atoms differ, the largest is given. An NQR line leaves out the hyperfine field of that order, which would split it.", "The remaining notes are on the crystal's structure and ground state.", "r²SCAN can make the volume of a compound of divalent Eu 5% too small."], "caution": "The crystal's structure or ground state is in some doubt; see the notes after the results.", "structure": {"cell": {"a": 5.007, "c": 17.887}, "sites": [["Ba", "2a", 0, 0, 0], ["Ba", "2a", 0, 0, 0.3342], ["Eu", "4b", 0, 0.5, 0.1642], ["Bi", "2a", 0, 0, 0.7962], ["Sb", "2a", 0, 0, 0.5365], ["O", "2a", 0, 0, 0.163]], "relaxed_in": "r²SCAN+rVV10", "starting_structure": "a calculated one from the Open Quantum Materials Database"}, "values": {"sites": {"Ba1": {"Vzz_1e21_V_per_m2": -0.08, "asymmetry": 0.0, "isotope": "137Ba", "quadrupole_coupling_size_MHz": 0.471, "highest_NQR_line_MHz": 0.236}, "Ba2": {"Vzz_1e21_V_per_m2": 1.58, "asymmetry": 0.0, "isotope": "137Ba", "quadrupole_coupling_size_MHz": 9.0, "highest_NQR_line_MHz": 4.5}, "Eu": {"Vzz_1e21_V_per_m2": -18.7, "asymmetry": 0.08, "isotope": "151Eu", "quadrupole_coupling_size_MHz": 409, "highest_NQR_line_MHz": 123}, "Bi": {"Vzz_1e21_V_per_m2": -0.48, "asymmetry": 0.0, "Vzz_axis": "along c (towards a neighbouring Ba)", "isotope": "209Bi", "quadrupole_coupling_size_MHz": 4.87, "highest_NQR_line_MHz": 0.811}, "Sb": {"Vzz_1e21_V_per_m2": -0.45, "asymmetry": 0.0, "isotope": "121Sb", "quadrupole_coupling_size_MHz": 5.89, "highest_NQR_line_MHz": 1.77}, "O": {"Vzz_1e21_V_per_m2": 2.2, "asymmetry": 0.0, "isotope": "17O", "quadrupole_coupling_size_MHz": 1.36, "highest_NQR_line_MHz": 0.408}}}, "ground_state": {"method": "r²SCAN+rVV10", "program": "dft", "energy_above_hull_meV_per_atom": 0, "magnetic_order": "ferromagnetic", "kind_of_order_is_decided_in_this_method": false}, "notes_on_the_results": {"notes": ["By Löwdin's projections, Bi's p orbital along the axis of Vzz holds 1.31 electrons, and the two across it 1.29 each on average. These counts move charge from anions to cations, so they compare only between sites with like neighbours, and to about 0.03 electron. In our tests an imbalance of under 0.2 electron followed the gradient poorly.", "At Ba1, Ba2, Eu, Sb and O, a coarser mesh of k-points may change the gradient by up to a quarter, or by 0.04 × 10²¹ V/m² where it is small.", "The remaining notes are on the crystal's structure and ground state.", "The magnetic order is undecided, since the lowest states are too close to rank with confidence.", "r²SCAN puts europium's filled 4f states too high, which often closes a gap, and then makes its magnetic order unreliable. In that functional the crystal's electrons nearly fill whole bands, so the real one may well be a semiconductor.", "Spin–orbit coupling takes the ground state's density of states at the Fermi level from 0.08 to 0.69 per eV per atom. So large a change may come from a sharp peak, and is then unreliable.", "r²SCAN+rVV10 can choose the wrong magnetic order in a metal."]}, "run_times": {"this_property": ["r²SCAN+rVV10 single point with electric field gradients, 2 runs (7 atoms, spin-polarised, 800 eV cutoff): 5.7 min (972 k-points) and 7.6 min (1,728 k-points) on 16 vCPUs (Intel Xeon).", "r²SCAN+rVV10 single point (7 atoms, 392 k-points, spin-polarised): 69 s on 16 vCPUs (Intel Xeon).", "Together these used 3.8 vCPU-hours."]}}